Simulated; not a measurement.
{"formula": "Sr2OI2", "space_group": "Ibam", "property": "large polarons", "method": {"name": "r²SCAN+rVV10, by Fröhlich's model and Feynman's solution of it, from the band masses, the Born charges and the vibrations at Γ, with the response to a field in r²SCAN", "program": "dft", "known_error": "In our tests on six simple semiconductors and halides, the electrons' coupling lay within 20% of the value that follows from measurements in five (listed by Devreese, arXiv:cond-mat/0004497) and was half of it in CuCl (whose measured phonon we took from memory), and holes, edges of d or f bands and compounds of Pb, Bi or Po weren't tested."}, "notes": ["Spin–orbit coupling is left out. Where an edge is made of the levels of I, other than s levels, it can change that carrier's mass severalfold, and the other values change with the mass.", "Masses are in electron masses, at the polar phonons' energy from each band edge, and α is the Fröhlich coupling. The model leaves out short-range forces, which can trap a carrier whatever its α.", "Here k is in the reciprocal vectors of the cell that is given.", "The remaining notes are on the crystal's structure and ground state.", "The gap in r²SCAN+rVV10 is typically 20 to 30% too narrow, by our tests.", "With spin–orbit coupling a gap in r²SCAN+rVV10 is usually too narrow, so it needn't be nearer the real one than the gap without."], "structure": {"cell": {"a": 7.379, "b": 13.063, "c": 6.485}, "sites": [["Sr", "8j", 0.1719, 0.0902, 0], ["O", "4a", 0, 0, 0.25], ["I", "8j", 0.1513, 0.3493, 0]], "relaxed_in": "r²SCAN+rVV10", "starting_structure": "a measured one from the Crystallography Open Database"}, "values": {"electron_frohlich_coupling": 2.95, "electron_polaron_binding_meV": 71, "electron_polaron_mass_m_e": 0.92, "hole_frohlich_coupling": null, "hole_polaron_binding_meV": null, "hole_polaron_mass_m_e": null, "mean_longitudinal_polar_phonon_meV": 23}, "ground_state": {"method": "r²SCAN+rVV10", "program": "dft", "energy_above_hull_meV_per_atom": 0, "magnetic_order": "none"}, "notes_on_the_results": {"notes": ["ε∞ is 3.72 and ε₀ is 9.21, and 1/ε∞ − 1/ε₀, as a mean over directions, is 0.159. The longitudinal polar modes that screen most lie between 10 and 53 meV. One mean stands for them only roughly.", "Electrons, at the zone-boundary point k = (0, 1, 0): the conductivity mass is 0.49, and α uses ⟨√m⟩² = 0.51. Summed over the polar modes, α is 2.95, and with a mean phonon of 23 meV the length √(ħ/2mω) is 18.0 Å. The polaron is bound by 71.3 meV, and its mass is 0.92.", "Holes, at a point near k = (0, 1, 0.27): the conductivity mass is 1.0, and α uses ⟨√m⟩² = 1.1. Summed over the polar modes, α is 4.24, and with a mean phonon of 23 meV the length √(ħ/2mω) is 12.3 Å. The polaron is bound by 105 meV, and its mass is 3.4. With the band's anisotropy, the coupling is taken to add to the polaron's mass as α = 4.75 would in a round band. By direction and band, the masses run from about 0.59 to 2.2 or more, so one mass stands for them only roughly. None of these numbers for the holes counts as a value, since in r²SCAN+rVV10 another valley at Γ, or a flat stretch of the band, lies within 0.05 eV of their edge, and the model leaves that out."]}, "run_times": {"this_property": ["r²SCAN+rVV10 finite-difference Γ-point phonons with their ground state (10 atoms, 32 k-points): 28 s on 16 vCPUs (AMD EPYC).", "r²SCAN DFPT permittivity and Born charges with their ground state (10 atoms, 32 k-points, further k-points of its own for the field's response): 10 s on 16 vCPUs (AMD EPYC).", "r²SCAN+rVV10 single point with band energies, 3 runs (10 atoms, 32 k-points): from 8 s (bands at 56 k-points) to 11 s (bands at 106 k-points) on 16 vCPUs (AMD EPYC), summing to 27 s.", "r²SCAN+rVV10 single point with band energies, 3 runs (10 atoms, 32 k-points): from 8 s (bands at 1 k-point) to 16 s (bands at 39 k-points) on 4 vCPUs (AMD EPYC), summing to 36 s.", "Together these used 20 vCPU-minutes."]}}